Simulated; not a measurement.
{"material": "amorphous Si₇₂Mg₂₈ oxynitride with 41% N", "family": "silicate glasses and oxynitrides", "design": {"base": "Si", "second": "Mg", "second_percent": 28, "third": null, "third_percent": 0, "fourth": null, "fourth_percent": 0, "nitrogen": 41}, "nominal_atomic_percent": {"Mg": 11.54, "N": 24.11, "O": 34.69, "Si": 29.66}, "method": "One cell of this glass, which learned potentials quenched from the melt and DFT then relaxed. One cell's values scatter about the glass's. Springs kept the hot anions from pairing. So fast a quench leaves more disorder than a real glass has, and the composition may really crystallise or unmix. VASP then calculated the cells in r²SCAN+rVV10 at one k-point, without spin. A cell counts as relaxed if no force is over 0.15 eV/Å. A learned potential proposes how the ions follow a strain or a field, and directions in which it slides are pinned. That can leave one cell's modulus a fifth too high. The moduli are Voigt's averages, an upper bound. Neighbours are counted within 1.32 times the cation's usual distance to its three nearest anions, and their means are over the cations. The mean bond length averages each kind of bond's median. The formation energy is from the elements' crystals and molecules, whose runs had their own cutoff and k-meshes, with no correction. The electrons' responses are plain r²SCAN's. The spectrum is of independent electrons on a finer mesh, with the empty bands raised by HSE06's shift. Tauc's line is fitted where α is 30,000 to 200,000 per cm, and no gap is given where it ends well below the cells' lowest transitions. The index is at 633 nm, from ε∞ in a finite field, with that spectrum's dispersion.", "check_against_measurements": {"summary": "Against measurements on dense films and bulk glasses of oxides and oxynitrides, this method's mean error, and its root-mean-square error in a change, were: density 1% low and 5% (45 cases); Young's modulus 18% low and 21% (29 cases); index 1% high and 3% (34 cases); dielectric constant κ 3% low and 37% (76 cases); Tauc gap 13% low and 23% (31 cases, and 1 with no value). Over amorphous materials of all sorts, they were 1% high and 2% for 50 bond lengths, and 1% high and 13% for 53 coordination numbers. No formation energy or thermal conductivity was compared.", "properties": {"density": {"bar": "met", "least_change_taken_as_resolved": "12%"}, "Young's modulus": {"bar": "missed, with an error in a change of 21% (23% among films), against a bar of 11% and 64% for predicting no change", "least_change_taken_as_resolved": "26%"}, "refractive index": {"bar": "missed, with an error in a change of 4.1% among films, against a bar of 3.5% and 19% for predicting no change", "least_change_taken_as_resolved": "7%"}, "dielectric constant κ": {"bar": "missed, with an error in a change of 37% (45% among films), against a bar of 15% and 90% for predicting no change", "least_change_taken_as_resolved": "45%"}, "Tauc gap": {"bar": "missed, with an error in a change of 23%, against a bar of 9% and 39% for predicting no change", "least_change_taken_as_resolved": "26%"}, "mean bond length": {"bar": "missed, with an error in a change of 2.7% among films, against a bar of 2% and 22% for predicting no change", "least_change_taken_as_resolved": "4%"}, "mean coordination number": {"bar": "missed, with an error in a change of 13% (15% among films), against a bar of 10% and 69% for predicting no change", "least_change_taken_as_resolved": "17%"}}}, "atoms_in_the_cell": {"Mg": 11, "N": 24, "O": 35, "Si": 30}, "density_g_per_cm3": 2.916, "youngs_modulus_gpa": 147.652, "mean_coordination": 4.244, "mean_bond_length_angstrom": 1.801, "formation_energy_ev_per_atom": -2.172, "bulk_modulus_gpa": 102.741, "shear_modulus_gpa": 58.57, "failures": [], "structure_from_the_learned_potential": {"cubic_cell_side_angstrom": 10.459, "positions_angstrom": {"Mg": [[3.535, 7.809, 7.452], [6.155, 8.819, 2.132], [10.258, 0.061, 10.316], [10.147, 4.027, 3.299], [3.526, 6.679, 2.049], [3.799, 4.816, 6.735], [7.63, 0.998, 4.206], [10.263, 10.297, 2.959], [5.166, 7.178, 9.608], [6.294, 6.432, 5.968], [9.127, 7.019, 4.968]], "N": [[7.209, 2.26, 1.098], [6.202, 4.639, 2.548], [1.15, 5.073, 9.559], [8.279, 3.058, 3.597], [7.488, 7.183, 2.058], [6.402, 5.286, 7.753], [1.314, 9.717, 9.385], [7.171, 4.969, 0.026], [7.281, 7.507, 9.249], [1.155, 3.45, 2.156], [1.745, 9.526, 3.293], [7.654, 8.373, 6.273], [4.21, 8.947, 9.175], [9.551, 3.644, 0.196], [7.313, 2.731, 8.742], [5.637, 2.551, 3.7], [6.657, 10.193, 8.065], [1.505, 2.156, 10.179], [9.385, 8.662, 8.658], [4.329, 1.268, 9.454], [2.969, 10.261, 0.883], [1.534, 7.653, 7.726], [5.955, 0.227, 5.194], [9.671, 6.728, 0.482]], "O": [[9.304, 0.176, 4.663], [6.199, 10.149, 0.286], [3.428, 1.709, 4.765], [3.586, 2.537, 1.316], [2.068, 3.598, 5.925], [3.705, 6.109, 8.778], [0.403, 3.192, 7.832], [7.436, 0.032, 2.464], [8.785, 9.326, 0.689], [2.907, 1.325, 7.19], [2.491, 7.496, 0.179], [8.459, 0.818, 9.84], [0.398, 5.582, 6.491], [4.23, 8.415, 2.522], [5.116, 4.96, 5.183], [9.572, 5.818, 3.222], [7.343, 3.129, 6.162], [10.151, 1.177, 1.487], [3.0, 3.525, 8.492], [0.34, 9.762, 6.752], [1.839, 6.72, 2.91], [5.224, 6.634, 0.957], [0.621, 7.602, 5.076], [9.048, 5.457, 8.686], [4.379, 0.326, 2.962], [5.113, 8.224, 6.412], [2.943, 6.396, 6.027], [9.964, 8.232, 2.914], [8.94, 1.042, 7.157], [3.057, 5.084, 0.786], [9.852, 3.657, 5.357], [7.926, 5.513, 5.268], [0.798, 1.467, 5.571], [3.548, 4.444, 3.162], [5.024, 2.967, 7.245]], "Si": [[0.574, 8.92, 8.124], [9.98, 5.264, 10.043], [3.898, 2.191, 8.129], [0.325, 2.598, 0.971], [7.802, 3.343, 10.363], [8.795, 8.022, 10.176], [7.845, 1.134, 8.348], [5.286, 10.236, 9.355], [7.847, 8.592, 7.934], [3.241, 9.707, 2.521], [2.694, 9.092, 10.079], [7.557, 0.508, 0.9], [4.869, 1.136, 4.251], [7.458, 5.771, 8.971], [2.752, 3.844, 1.864], [6.539, 3.622, 7.489], [1.433, 6.83, 6.308], [1.121, 7.974, 3.5], [10.039, 0.487, 6.043], [6.207, 9.407, 6.215], [0.533, 4.005, 6.437], [8.213, 3.94, 5.061], [6.898, 3.061, 2.605], [6.566, 5.873, 1.442], [2.294, 1.941, 5.822], [3.077, 1.395, 0.278], [9.157, 6.942, 2.161], [2.556, 5.99, 9.932], [1.455, 3.448, 9.06], [5.052, 4.2, 3.764]]}}, "structure_relaxed_by_dft": {"cubic_cell_side_angstrom": 10.454, "positions_angstrom": {"Mg": [[3.532, 7.815, 7.43], [6.152, 8.833, 2.131], [10.262, 0.083, 10.314], [10.148, 4.029, 3.314], [3.519, 6.675, 2.031], [3.804, 4.831, 6.756], [7.636, 0.994, 4.205], [10.264, 10.292, 2.96], [5.157, 7.17, 9.592], [6.293, 6.42, 5.969], [9.113, 7.018, 4.95]], "N": [[7.211, 2.255, 1.097], [6.2, 4.642, 2.551], [1.148, 5.07, 9.55], [8.278, 3.048, 3.595], [7.478, 7.191, 2.048], [6.394, 5.29, 7.754], [1.311, 9.715, 9.384], [7.173, 4.966, 0.03], [7.272, 7.51, 9.245], [1.158, 3.448, 2.162], [1.755, 9.519, 3.31], [7.654, 8.373, 6.261], [4.207, 8.942, 9.158], [9.552, 3.641, 0.191], [7.307, 2.729, 8.736], [5.624, 2.555, 3.693], [6.658, 10.182, 8.058], [1.502, 2.141, 10.183], [9.377, 8.663, 8.651], [4.338, 1.271, 9.455], [2.976, 10.249, 0.887], [1.531, 7.649, 7.724], [5.957, 0.237, 5.196], [9.665, 6.734, 0.481]], "O": [[9.301, 0.162, 4.656], [6.204, 10.135, 0.283], [3.419, 1.704, 4.753], [3.588, 2.537, 1.325], [2.069, 3.595, 5.929], [3.701, 6.095, 8.754], [0.398, 3.178, 7.838], [7.428, 0.033, 2.469], [8.784, 9.338, 0.692], [2.905, 1.325, 7.19], [2.504, 7.49, 0.166], [8.462, 0.822, 9.83], [0.406, 5.572, 6.515], [4.234, 8.397, 2.528], [5.112, 4.957, 5.193], [9.556, 5.819, 3.219], [7.33, 3.131, 6.156], [10.138, 1.18, 1.499], [2.997, 3.522, 8.499], [0.345, 9.757, 6.747], [1.823, 6.712, 2.88], [5.209, 6.619, 0.941], [0.615, 7.58, 5.068], [9.039, 5.457, 8.68], [4.39, 0.317, 2.962], [5.116, 8.216, 6.401], [2.941, 6.392, 6.009], [9.957, 8.235, 2.914], [8.934, 1.044, 7.145], [3.054, 5.077, 0.782], [9.845, 3.655, 5.362], [7.923, 5.512, 5.268], [0.793, 1.47, 5.567], [3.545, 4.452, 3.167], [5.018, 2.97, 7.239]], "Si": [[0.573, 8.919, 8.122], [9.974, 5.266, 10.039], [3.898, 2.192, 8.132], [0.323, 2.6, 0.981], [7.805, 3.335, 10.356], [8.787, 8.028, 10.172], [7.839, 1.132, 8.339], [5.285, 10.228, 9.348], [7.843, 8.586, 7.924], [3.246, 9.696, 2.525], [2.697, 9.091, 10.067], [7.566, 0.504, 0.902], [4.869, 1.139, 4.247], [7.45, 5.773, 8.972], [2.753, 3.846, 1.869], [6.535, 3.628, 7.487], [1.431, 6.823, 6.306], [1.123, 7.969, 3.499], [10.031, 0.481, 6.038], [6.21, 9.403, 6.205], [0.531, 3.995, 6.443], [8.206, 3.935, 5.055], [6.896, 3.06, 2.602], [6.556, 5.871, 1.439], [2.293, 1.938, 5.818], [3.086, 1.39, 0.287], [9.149, 6.948, 2.157], [2.556, 5.982, 9.916], [1.45, 3.438, 9.069], [5.05, 4.204, 3.767]]}}, "run_times": ["melt and quench on the learned potential PET-MAD-S 1.6 (with VASP's single points, to correct its pressure), 6 runs (99 to 100 atoms): 3,781 to 4,730 s each on 4 vCPUs (AMD EPYC, Intel Xeon).", "r²SCAN+rVV10 relaxation in VASP, 6 runs (99 to 100 atoms): 192 to 277 s each on 16 vCPUs (AMD EPYC, Intel Xeon).", "r²SCAN response to a field in VASP, 4 runs (99 to 100 atoms): 382 to 1,241 s each on 16 vCPUs (AMD EPYC, Intel Xeon).", "r²SCAN+rVV10 force constants in VASP, 4 runs (99 to 100 atoms): 522 to 583 s each on 16 vCPUs (AMD EPYC).", "r²SCAN+rVV10 elastic constants in VASP, 6 runs (99 to 100 atoms): 521 to 1,334 s each on 16 vCPUs (AMD EPYC).", "HSE06 levels in VASP, 4 runs (99 to 100 atoms): 76 to 170 s each on 16 vCPUs (AMD EPYC, Intel Xeon).", "r²SCAN optical spectrum in VASP, 4 runs (99 to 100 atoms): 267 to 657 s each on 16 vCPUs (AMD EPYC, Intel Xeon)."]}